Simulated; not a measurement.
{"step": "C–H → H in one of that atom's back bonds", "site": "a dangling bond on C, backed by three Si (a C adatom on the hollow site)", "place": "0.5 Å into the amorphous SiO₂ from interface 1, the Si face, (0001), of 4H-SiC under SiO₂", "stack": "SiO₂ on the polar faces of 4H-SiC (model 3)", "series": ["the step X–H → H in one of that atom's back bonds (X is the site's own atom), at the dangling bonds in a stack of SiO₂ on the polar faces of 4H-SiC (model 3)"], "model": "The clean cell has 280 atoms and is 11.1 × 11.1 Å in the plane. It repeats 15 Å of 4H-SiC and 12 Å of amorphous SiO₂, with no vacuum. In the plane the 4H-SiC has r²SCAN's lattice constant (a = 3.078 Å). The film is one small, fully bonded network of about 2.2 g/cm³, which stands in for the glass. Interface 1 has 11 Si–O bonds to the film, with one C adatom on a hollow between three Si (the H3 site). Interface 2 has six C–Si and three C–O bonds to the film. The cell is one of 48 networks that were annealed by switching bonds under a model of springs, with eight H atoms on chosen sorts of site. The learned potential PET-MAD relaxed the lowest, and r²SCAN chose among eight for a low energy, a clean gap, a small field in the channel and a usual density. The cell was aged until 47 anneals and pushes with PET-MAD proposed nothing that r²SCAN put 0.01 eV lower. r²SCAN then relaxed its atoms and its period. A real interface has many local structures, and this is only one.", "method": "Plane-wave PAW DFT in our DFT code, with waves that fade out about a cutoff of 510 eV and end at 561, the one k-point (¼, ¼, ¼) and 0.01 eV of Gaussian smearing. A model of springs sketched routes for this step, with its possible partners and the sides from which they meet. PET-MAD and another learned potential followed those, and proposed 4 routes. The meta-GGA r²SCAN took a single point at each one's top, and relaxed the ends of each, with all atoms free in a fixed lattice. It ran a climbing-image nudged elastic band of five inner images on 1 of them. The screened hybrid HSE06 then relaxed that route's ends and band again. The values in the double range-separated hybrid HISS are single points on HSE06's structures. The values in the GGA RPBE are single points on r²SCAN's structures. The periodic images of each stage's fitted dipole are removed by this study's own model of layered dielectrics. Every functional's start, top and end were solved with a search for lower electronic states. This is one step at one site of one model, and another mechanism can be lower. The energies have no vibrations, tunnelling or temperature.", "known_errors": "Against 10 measured activation energies of H₂'s reaction with dangling bonds and of the H's loss, with zero-point terms, HSE06 was 0.35 eV off on average (16% of their size). That missed our marks, but beat predicting no change between like cases. The others' mean misses were: HISS 0.36 eV (17%), r²SCAN 0.39 eV (18%). At the Si and Ge of a channel, its barriers counted from H₂ in the gas were on average 0.33 eV too low (21%), and its energies to free an H atom 0.48 eV too high (18%). Some of the measured barriers count from H₂ dissolved in the oxide, which could move that first error by 0.1 eV (6%) either way. Those are all in Si, SiGe, SiC or SiO₂, and no other material's, passivant's or step's energy was checked. In 162 cases drawn at random, a wider search from another seed found a top over 0.1 eV lower in r²SCAN for 11, by up to 1.05 eV (65% of its barrier). In 124 cases, VASP's r²SCAN barrier on the same structures differed by 0.01 eV on average (0.9%).", "conventions": "The reaction energy is the end's less the start's. Each is this route's own local minimum, with the reactants or the products side by side, and their lowest form can lie well under it. Atoms keep their numbers in the clean stack, but for added ones and the site's own H, which follow those, and z runs across the layers. Each near atom is given in one periodic image, so a bond may cross the cell's edge. An IAO charge is an atom's charge in our DFT code's intrinsic atomic orbitals.", "bonds_in_HSE06": {"formed": ["Si170–H281", "Si175–H281", "Si176–H281"]}, "barrier_eV": {"HSE06": 4.04, "HISS": 4.24, "r²SCAN": 3.91, "RPBE": 3.87}, "reverse_barrier_eV": {"HSE06": 0.28, "HISS": 0.33, "r²SCAN": 0.19, "RPBE": 0.17}, "reaction_energy_eV": {"HSE06": 3.76, "HISS": 3.91, "r²SCAN": 3.73, "RPBE": 3.69}, "agreement_of_the_functionals": {"spread_of_the_barrier": "0.37 eV, or 9% of HSE06's barrier", "all_give_the_reaction_energy_one_sign": true}, "paths": {"HSE06": {"distance_along_it_angstrom": [0.0, 0.51, 1.08, 1.66, 2.15, 2.73, 3.33], "uncorrected_energy_eV": [0.0, 0.23, 1.21, 2.39, 3.41, 4.04, 3.76], "lengths_angstrom": {"Si170–C181": [1.99, 1.97, 2.24, 2.62, 2.76, 2.51, 2.02], "Si170–H281": [2.78, 2.52, 2.12, 1.81, 1.66, 1.63, 1.67], "Si175–H281": [2.79, 2.84, 2.69, 2.39, 2.08, 1.8, 1.67], "Si176–H281": [2.8, 2.84, 2.69, 2.39, 2.08, 1.79, 1.67]}}, "r²SCAN": {"distance_along_it_angstrom": [0.0, 0.53, 1.12, 1.66, 2.24, 2.76, 3.3], "uncorrected_energy_eV": [0.0, 0.26, 1.3, 2.32, 3.46, 3.92, 3.73], "lengths_angstrom": {"Si170–C181": [1.99, 1.99, 2.31, 2.64, 2.76, 2.49, 2.04], "Si170–H281": [2.79, 2.5, 2.12, 1.82, 1.65, 1.64, 1.68], "Si175–H281": [2.8, 2.84, 2.67, 2.39, 2.04, 1.79, 1.68], "Si176–H281": [2.8, 2.84, 2.67, 2.39, 2.02, 1.79, 1.68]}}}, "hydrogen's_vibrations_in_r²SCAN": {"moving_atoms_with_all_others_held": ["H281"], "harmonic_modes_per_cm": {"start": [798, 806, 3047], "top": [1000, 1077, 3175], "end": [1590, 1610, 2792]}, "note": "The top's unstable mode needs atoms that are held here, so it isn't among these, and the top's zero-point term keeps a mode too many.", "zero_point_energy_to_add_eV": {"barrier": {"H": 0.037, "D": 0.026}, "reverse_barrier": {"H": -0.046, "D": -0.032}, "reaction_energy": {"H": 0.083, "D": 0.059}}}, "rates": {"about": "Estimates as (kT/h) exp(−barrier/kT), with any zero-point term above, and with no entropy or tunnelling. They are for atoms that already lie as at that end, so the supply of a reactant isn't in them. A barrier under 0.15 eV has none, nor has a path with no top between its ends, or an end that is held or that lies over a dip. The isotope ratio is from the harmonic partition functions of the modes above. An error of 0.1 eV is a factor of 18 at 125 °C, and of 6 at 400 °C.", "forward at 125 °C": {"log10_per_second": {"HSE06": -38.7, "HISS": -41.2, "r²SCAN": -37.0, "RPBE": -36.5}, "spread_in_decades": 4.7, "rate_over_that_with_D_for_every_moving_H": 0.8}, "forward at 400 °C": {"log10_per_second": {"HSE06": -17.4, "HISS": -18.9, "r²SCAN": -16.4, "RPBE": -16.1}, "spread_in_decades": 2.8, "rate_over_that_with_D_for_every_moving_H": 0.9}, "reverse at 125 °C": {"log10_per_second": {"HSE06": 10.0, "HISS": 9.3}, "spread_in_decades": 0.7, "rate_over_that_with_D_for_every_moving_H": 1.4}, "reverse at 400 °C": {"log10_per_second": {"HSE06": 11.4, "HISS": 11.0}, "spread_in_decades": 0.4, "rate_over_that_with_D_for_every_moving_H": 1.1}}, "electrons_in_HSE06": {"gap of 4H-SiC, eV": 3.13, "start": {"iao_charges": {"H281": 0.21, "C181": -0.82, "Si170": 1.03}}, "top": {"iao_charges": {"H281": 0.1, "C181": -0.75, "Si170": 0.95}, "localised orbitals over the valence edge of 4H-SiC": [{"eV": 0.42, "spin": "both", "filling": 1.0, "largest_shares": {"C181": 0.35, "C160": 0.12, "Si170": 0.12, "H281": 0.09}}, {"eV": 3.36, "spin": "both", "filling": 0.0, "largest_shares": {"Si170": 0.29, "C181": 0.15, "C154": 0.06, "Si139": 0.04}}]}, "end": {"iao_charges": {"H281": 0.13, "C181": -0.72, "Si170": 1.0}, "localised orbitals over the valence edge of 4H-SiC": [{"eV": -0.47, "spin": "both", "filling": 1.0, "largest_shares": {"C181": 0.15, "C160": 0.09, "Si170": 0.07, "C158": 0.04}}, {"eV": -0.46, "spin": "both", "filling": 1.0, "largest_shares": {"C181": 0.18, "C157": 0.09, "Si176": 0.07, "C158": 0.06}}]}}, "ends_in_HSE06": {"start": [{"atom": "H281", "bonds_angstrom": {"C181": 1.084}}, {"atom": "C181", "bonds_angstrom": {"H281": 1.084, "Si170": 1.985, "Si175": 1.987, "Si176": 1.995}, "bond_angles_degrees": [85.8, 86.0, 86.2, 127.7, 128.0, 128.4]}, {"atom": "Si170", "bonds_angstrom": {"C158": 1.862, "C157": 1.862, "C154": 1.973, "C181": 1.985}, "bond_angles_degrees": [88.4, 88.6, 104.6, 105.1, 113.4, 155.0]}], "end": [{"atom": "H281", "bonds_angstrom": {"C181": 1.088, "Si175": 1.671, "Si176": 1.672, "Si170": 1.675}, "bond_angles_degrees": [91.4, 91.9, 92.6, 119.4, 119.9, 120.3]}, {"atom": "C181", "bonds_angstrom": {"H281": 1.088}}, {"atom": "Si170", "bonds_angstrom": {"H281": 1.675, "C158": 1.903, "C157": 1.904, "C154": 1.915}, "bond_angles_degrees": [67.0, 67.5, 106.8, 107.3, 111.9, 168.0]}]}, "near_atoms_in_HSE06_angstrom": {"start": {"H281": [0.22, 0.03, 1.9], "C181": [0.21, 0.04, 0.81], "Si170": [-1.3, -0.39, -0.4], "Si176": [0.59, 1.57, -0.41], "Si175": [1.33, -1.03, -0.43], "C158": [-1.09, 1.3, -1.16], "C157": [-0.23, -1.7, -1.19], "C160": [1.96, 0.56, -1.15], "O254": [-2.09, 2.24, 1.19], "Si143": [-1.08, 1.29, -2.98], "Si173": [-2.31, 2.45, -0.42], "Si142": [-0.23, -1.67, -3.0], "O278": [-0.49, -3.13, 1.1], "Si169": [-0.62, -3.36, -0.51], "C154": [-3.15, -0.91, -0.83], "C129": [0.21, 0.06, -3.58], "Si145": [1.93, 0.55, -2.97], "O271": [3.26, 1.15, 1.24], "O257": [-1.45, 1.16, 3.51], "O277": [0.97, -2.51, 3.19], "Si139": [-3.19, -0.92, -2.81], "Si167": [-3.59, -2.67, -0.36], "Si168": [-4.56, 0.22, -0.24], "O275": [0.09, -0.53, 4.71]}, "top, those over 0.1 Å from the start": {"H281": [0.0, 0.0, 0.0], "C181": [0.5, 0.12, 0.94], "Si170": [-1.49, -0.45, -0.48], "C154": [-3.24, -0.94, -0.89]}, "end, those over 0.1 Å from the start": {"H281": [0.21, 0.05, -0.36], "Si170": [-1.4, -0.42, -0.4], "Si176": [0.61, 1.68, -0.41], "Si175": [1.41, -1.11, -0.43]}}, "other_routes_in_r²SCAN": ["Its end relaxed to the start's bonds, or most of the way.", "Its end relaxed to the start's bonds, or most of the way.", "Its end relaxed to the start's bonds, or most of the way."], "run_times": ["r²SCAN relaxation in our DFT code (280 atoms): 40 s on 16 vCPUs (AMD EPYC).", "r²SCAN single point with a search for lower states in our DFT code, 4 runs (280 atoms): 90 to 337 s each on 16 vCPUs (AMD EPYC, Intel Xeon).", "sketches of the reaction's routes from a model of springs: 5 s on 2 vCPUs (AMD EPYC).", "searches for saddles and their ends with a learned potential, and not DFT (280 atoms): 11 s on one shared H100.", "r²SCAN single point in our DFT code, 4 runs (280 atoms): 51 to 94 s each on 16 vCPUs (AMD EPYC, Intel Xeon, Intel Xeon 6975P-C).", "r²SCAN relaxation of a reaction's end in our DFT code, 8 runs (280 atoms): 66 to 442 s each on 16 vCPUs (AMD EPYC, Intel Xeon).", "search of the reaction's routes with the learned potential PET-MAD (280 atoms): 689 s on 16 vCPUs (Intel Xeon).", "r²SCAN elastic band in our DFT code (280 atoms): 858 s on 16 vCPUs (AMD EPYC).", "HSE06 relaxation in our DFT code (280 atoms): 263 s on 16 vCPUs (AMD EPYC).", "HSE06 single point with a search for lower states in our DFT code (280 atoms): 31 s on one H200.", "HSE06 relaxation of a reaction's end in our DFT code, 2 runs (280 atoms): 172 to 559 s each on 16 vCPUs (AMD EPYC, Intel Xeon).", "HSE06 elastic band in our DFT code (280 atoms): 2,032 s on 32 vCPUs (Intel Xeon).", "HSE06 single point with a search for lower states in our DFT code, 3 runs (280 atoms): 551 to 1,135 s each on 32 vCPUs (Intel Xeon).", "HISS single point with a search for lower states in our DFT code, 3 runs (280 atoms): 485 to 2,053 s each on 32 vCPUs (AMD EPYC, Intel Xeon).", "HISS single point with a search for lower states in our DFT code (280 atoms): 70 s on one H200.", "RPBE single point with a search for lower states in our DFT code, 4 runs (280 atoms): 58 to 150 s each on 16 vCPUs (AMD EPYC, Intel Xeon).", "r²SCAN displacements of hydrogen in our DFT code, 3 runs (280 atoms): 124 to 396 s each on 16 vCPUs (AMD EPYC, Intel Xeon)."]}